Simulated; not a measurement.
{"material": "amorphous SiO₂/largely crystalline HfO₂ with an oxide layer of 75% Al and 25% Po", "family": "dipole layers between amorphous silica and largely crystalline hafnia", "design": {"dopant": "Po", "codopant": "Al", "share": 75}, "added_cations_1e14_per_cm2": {"Al": 5.44, "Po": 1.81}, "method": "Learned potentials made this structure. NEP89 quenched the two films, and PET-MAD relaxed them, and then, with every mass set to 25 u, melted the middle of the stack at 5000 K, held it at 3200 K for 4.5 ps, cooled it to 1400 K in 9 ps and then to 100 K, and relaxed it. r²SCAN at 500 eV (PAW, Γ point, dipole correction) then relaxed it for up to 12 steps, towards 0.12 eV/Å. Atoms tagged 0 stayed where the potentials put them, and those tagged 2 moved as one body. The undoped stacks' and crystalline oxides' values were calculated beforehand in the DFT code, with the same PAW files. A threshold shift is the vacuum step of a blank, which is the same stack with a layer of HfO₂, less this stack's.", "check_against_measurements": "This method missed its check: for six elements, differences between mean shifts were 0.32 V off, where 0.25 was allowed and predicting no change gives 0.44. That supports a large change's direction, and not its size. The other quantities are unchecked. Measured with Al alone, in other stacks: +40 mV for each 10¹⁴/cm² (Suarez-Segovia et al., IEEE Electron Device Letters), and +0.12 V for 0.56 nm of its oxide (Zheng et al., IEEE Transactions on Electron Devices, 2022). No measured shift was compared for Po.", "limits": "There is no silicon channel, gate metal or fixed charge, and the layer was put at the interface by hand. The potentials have no explicit long-range electrostatics. PET-MAD's energies favour large dipoles more than r²SCAN's do, so it probably exaggerates differences between layers. The slab's free faces can set its gap. The melt's height is fixed by an assumed volume for each oxide, which the added thickness mostly repeats.", "note": "This is one small glass. Its step scatters from glass to glass by 0.6 to 1.2 V, depending on the layer, so only the mean of many is a prediction. A state's shares are as the DFT code divides it among the atoms, and another division would give other shares.", "zero_of_the_shifts": "The blank only adds HfO₂ to HfO₂, which should shift nothing, yet its vacuum step lies 0.26 ± 0.05 V from that of the stack with no layer, for an unknown cause. So the zero of these shifts is unsure by about that much, and those from the blank were mostly more negative than the measured ones.", "threshold_shift_of_all_cells_V": {"mean": -0.368, "standard_error": 0.079, "cells": 126, "mean_from_the_stack_with_no_layer": -0.106}, "r2SCAN": {"vacuum_step_hafnia_less_silica_eV": -3.051, "slab_gap_eV": 1.838, "highest_filled_state_shares": {"O": 0.96, "Si": 0.03, "Hf": 0.0, "Al": 0.01, "Po": 0.0}, "lowest_empty_state_shares": {"O": 0.45, "Si": 0.0, "Hf": 0.06, "Al": 0.01, "Po": 0.48}, "threshold_shift_V": 1.222, "largest_force_left_eV_per_angstrom": 0.088, "dopants": {"Al": {"effective_coordination_number": 3.88, "oxygen_bond_angstrom": 1.758, "share_of_its_oxygens_on_Si": 0.67, "share_of_its_oxygens_on_Hf": 0.11}, "Po": {"effective_coordination_number": 3.56, "oxygen_bond_angstrom": 2.095, "share_of_its_oxygens_on_Si": 0.0, "share_of_its_oxygens_on_Hf": 0.57}}, "Si_O_Si_bridges": 41, "oxygens_on_one_Si": 14, "O_O_bonds": 0}, "structure_from_the_learned_potentials": {"cell_angstrom": [10.5, 10.5, 29.0], "elements": "O O Si O O Si O O O O Si Si O Si O O Si Si Si O Si O O O Si Si O O O O Si Si O O O O Si O O O O O Si O Si Si O Si O O O O Si O O O O O O O O Si O Si Si Si O O Si O O O O O Hf O O O O O O Hf Hf Hf Hf O Hf Hf O O O O O O O Hf O Hf O O O O O O Hf O Hf Hf O O Hf O Hf O O O O O Hf Hf Hf O O Hf O O O Hf O O O Hf Hf O O Hf O O O O Hf Hf O O O O Al O Po O O Al O O O O O O Po Al O Al Al Al O", "tags": "100111001101111001110010100101000110100000010100001100010110011111110101211221212111122111112222212112211222112221221111111122221112212212112222111111111111111111111", "positions_angstrom": [[9.879, 5.283, 11.638], [4.109, 6.675, 7.587], [1.584, 4.051, 8.111], [5.712, 10.3, 12.07], [7.954, 6.294, 10.302], [2.66, 5.178, 10.495], [2.352, 7.379, 5.834], [8.678, 5.124, 7.728], [4.96, 1.935, 10.236], [8.907, 3.301, 9.827], [1.629, 8.667, 6.555], [9.455, 6.573, 10.815], [0.607, 6.064, 16.148], [1.43, 7.694, 9.645], [2.929, 0.179, 12.447], [1.655, 8.47, 8.181], [7.398, 9.168, 8.644], [0.536, 8.091, 12.552], [7.252, 10.429, 11.536], [5.663, 6.644, 11.356], [3.836, 0.393, 6.412], [2.869, 3.189, 7.643], [0.92, 6.896, 13.632], [0.127, 3.354, 7.946], [5.213, 7.173, 12.804], [7.943, 5.652, 6.364], [7.91, 9.407, 5.544], [1.403, 8.416, 11.166], [6.96, 10.434, 7.723], [2.655, 6.655, 9.813], [5.672, 6.67, 8.007], [6.789, 10.482, 6.103], [5.194, 10.15, 5.862], [2.402, 1.484, 10.073], [6.342, 7.801, 13.751], [5.534, 3.272, 6.769], [1.014, 5.593, 14.639], [0.074, 8.82, 6.067], [6.182, 8.06, 8.703], [6.534, 6.389, 6.676], [7.602, 4.289, 5.491], [2.514, 9.981, 6.16], [3.943, 3.288, 6.413], [4.026, 9.901, 10.23], [9.007, 8.393, 6.269], [4.16, 9.796, 11.855], [3.984, 0.674, 8.018], [2.973, 6.073, 6.581], [8.116, 2.613, 7.394], [3.692, 1.853, 5.658], [10.428, 1.392, 11.169], [1.558, 4.318, 9.7], [9.042, 3.619, 8.242], [3.614, 4.779, 5.759], [7.008, 1.477, 5.458], [4.068, 8.294, 12.534], [8.846, 6.849, 5.717], [2.405, 5.276, 12.054], [9.046, 2.99, 12.569], [8.65, 8.45, 7.868], [5.913, 5.393, 8.975], [3.821, 0.909, 9.606], [7.671, 1.416, 11.031], [9.062, 2.232, 11.055], [4.947, 3.32, 11.092], [6.512, 5.586, 10.473], [9.556, 7.766, 11.943], [6.419, 4.095, 11.132], [7.038, 2.917, 6.228], [7.604, 9.531, 10.194], [1.665, 5.462, 7.332], [4.354, 3.253, 12.603], [0.485, 6.054, 23.535], [0.891, 0.487, 18.803], [3.119, 4.25, 19.428], [8.125, 7.795, 21.527], [5.404, 0.8, 21.722], [3.611, 0.552, 17.687], [8.169, 2.543, 23.481], [9.211, 9.477, 19.818], [0.479, 2.554, 23.541], [2.724, 0.942, 19.4], [2.769, 7.657, 19.403], [0.067, 6.239, 18.015], [5.165, 9.694, 17.959], [0.478, 9.557, 23.542], [6.877, 4.294, 23.108], [7.903, 7.924, 19.387], [6.553, 8.012, 17.782], [1.097, 2.114, 16.32], [6.21, 1.109, 17.661], [4.166, 6.072, 19.861], [8.125, 4.292, 21.523], [8.169, 9.54, 23.487], [5.404, 4.3, 21.718], [1.627, 7.805, 23.113], [0.154, 0.802, 21.725], [10.205, 9.573, 17.86], [2.875, 7.811, 21.526], [6.152, 6.199, 16.061], [4.051, 2.478, 19.917], [8.125, 0.792, 21.529], [5.404, 7.803, 21.72], [9.379, 2.496, 19.889], [0.056, 2.324, 18.004], [0.152, 7.804, 21.726], [4.289, 2.55, 22.008], [6.875, 7.795, 23.111], [8.539, 9.207, 15.437], [5.976, 3.493, 15.405], [1.625, 0.804, 23.116], [8.174, 6.039, 23.482], [9.54, 2.549, 22.01], [6.922, 5.899, 19.158], [5.728, 2.548, 23.535], [2.92, 9.556, 23.486], [9.046, 0.875, 17.797], [3.727, 9.549, 19.809], [5.405, 6.256, 17.912], [6.842, 8.26, 15.58], [8.235, 4.313, 19.452], [1.777, 5.749, 19.011], [7.622, 5.258, 13.792], [7.713, 1.058, 19.329], [2.876, 4.303, 21.522], [2.926, 6.055, 23.477], [2.923, 2.558, 23.484], [9.542, 6.049, 22.009], [2.422, 4.815, 14.679], [5.475, 9.557, 16.011], [6.643, 9.792, 19.452], [9.538, 9.552, 22.013], [6.874, 0.795, 23.113], [1.735, 2.874, 18.99], [5.732, 6.048, 23.532], [4.292, 6.051, 22.004], [9.373, 6.154, 19.879], [0.154, 4.299, 21.724], [1.052, 8.138, 18.577], [9.149, 7.744, 17.79], [1.63, 4.302, 23.111], [4.288, 9.552, 22.011], [5.727, 9.548, 23.539], [2.875, 0.809, 21.529], [1.499, 2.19, 13.185], [10.028, 1.117, 14.502], [1.671, 1.257, 11.624], [10.468, 6.956, 9.596], [1.57, 0.583, 14.95], [4.456, 4.333, 17.822], [4.033, 4.376, 10.257], [8.999, 4.74, 12.997], [4.023, 7.78, 17.859], [0.747, 9.734, 16.225], [10.363, 4.416, 14.197], [0.384, 9.449, 13.459], [6.918, 2.891, 19.281], [4.786, 5.772, 13.656], [4.934, 2.476, 16.773], [3.418, 4.595, 13.261], [9.678, 4.273, 17.957], [10.41, 2.672, 13.664], [6.186, 5.099, 14.661], [9.268, 10.006, 14.062], [8.161, 10.1, 12.794]]}, "structure_after_r2SCAN": {"cell_angstrom": [10.5, 10.5, 29.0], "elements": "O O Si O O Si O O O O Si Si O Si O O Si Si Si O Si O O O Si Si O O O O Si Si O O O O Si O O O O O Si O Si Si O Si O O O O Si O O O O O O O O Si O Si Si Si O O Si O O O O O Hf O O O O O O Hf Hf Hf Hf O Hf Hf O O O O O O O Hf O Hf O O O O O O Hf O Hf Hf O O Hf O Hf O O O O O Hf Hf Hf O O Hf O O O Hf O O O Hf Hf O O Hf O O O O Hf Hf O O O O Al O Po O O Al O O O O O O Po Al O Al Al Al O", "tags": "100111001101111001110010100101000110100000010100001100010110011111110101211221212111122111112222212112211222112221221111111122221112212212112222111111111111111111111", "positions_angstrom": [[10.032, 5.33, 11.513], [4.109, 6.675, 7.587], [1.584, 4.051, 8.111], [5.724, 10.324, 12.086], [7.99, 6.281, 10.296], [2.676, 5.164, 10.486], [2.352, 7.379, 5.834], [8.678, 5.124, 7.728], [4.985, 1.929, 10.246], [8.903, 3.29, 9.828], [1.629, 8.667, 6.555], [9.499, 6.607, 10.736], [0.691, 6.258, 15.926], [1.457, 7.693, 9.597], [2.935, 0.183, 12.437], [1.655, 8.47, 8.181], [7.398, 9.168, 8.644], [0.576, 8.174, 12.427], [7.268, 10.425, 11.557], [5.682, 6.676, 11.281], [3.836, 0.393, 6.412], [2.869, 3.189, 7.643], [1.045, 6.991, 13.469], [0.127, 3.354, 7.946], [5.284, 7.226, 12.722], [7.943, 5.652, 6.364], [7.91, 9.407, 5.544], [1.438, 8.498, 11.06], [6.96, 10.434, 7.723], [2.664, 6.643, 9.822], [5.672, 6.67, 8.007], [6.789, 10.482, 6.103], [5.194, 10.15, 5.862], [2.423, 1.484, 10.036], [6.457, 7.878, 13.601], [5.534, 3.272, 6.769], [1.151, 5.705, 14.472], [0.074, 8.82, 6.067], [6.182, 8.06, 8.703], [6.534, 6.389, 6.676], [7.602, 4.289, 5.491], [2.514, 9.981, 6.16], [3.943, 3.288, 6.413], [4.05, 9.913, 10.227], [9.007, 8.393, 6.269], [4.185, 9.811, 11.84], [3.984, 0.674, 8.018], [2.973, 6.073, 6.581], [8.116, 2.613, 7.394], [3.692, 1.853, 5.658], [10.422, 1.343, 11.147], [1.576, 4.298, 9.706], [9.042, 3.619, 8.242], [3.614, 4.779, 5.759], [7.008, 1.477, 5.458], [4.098, 8.309, 12.513], [8.846, 6.849, 5.717], [2.453, 5.256, 12.053], [9.153, 3.058, 12.526], [8.65, 8.45, 7.868], [5.913, 5.393, 8.975], [3.849, 0.917, 9.59], [7.692, 1.429, 11.122], [9.085, 2.234, 11.049], [4.991, 3.318, 11.092], [6.544, 5.587, 10.445], [9.59, 7.804, 11.861], [6.452, 4.107, 11.128], [7.038, 2.917, 6.228], [7.611, 9.55, 10.205], [1.665, 5.462, 7.332], [4.445, 3.266, 12.633], [0.515, 6.281, 23.185], [0.911, 0.709, 18.423], [3.155, 4.465, 19.087], [8.155, 8.022, 21.176], [5.434, 1.027, 21.371], [3.661, 0.809, 17.326], [8.199, 2.771, 23.131], [9.238, 9.718, 19.441], [0.509, 2.781, 23.19], [2.735, 1.162, 19.036], [2.77, 7.89, 19.045], [0.1, 6.446, 17.752], [5.196, 9.905, 17.641], [0.508, 9.784, 23.191], [6.907, 4.522, 22.758], [7.936, 8.145, 19.079], [6.564, 8.237, 17.525], [1.222, 2.354, 16.016], [6.27, 1.273, 17.351], [4.203, 6.301, 19.52], [8.155, 4.52, 21.173], [8.199, 9.767, 23.137], [5.434, 4.527, 21.368], [1.657, 8.032, 22.762], [0.184, 1.029, 21.374], [10.17, 9.754, 17.402], [2.905, 8.038, 21.175], [6.339, 6.401, 15.866], [4.09, 2.698, 19.567], [8.155, 1.019, 21.178], [5.434, 8.03, 21.37], [9.392, 2.713, 19.551], [0.108, 2.535, 17.661], [0.182, 8.032, 21.375], [4.319, 2.778, 21.657], [6.905, 8.023, 22.761], [8.769, 9.461, 15.47], [6.352, 3.679, 15.348], [1.655, 1.032, 22.765], [8.204, 6.266, 23.131], [9.57, 2.776, 21.66], [6.95, 6.124, 18.884], [5.758, 2.775, 23.185], [2.95, 9.783, 23.136], [9.091, 1.108, 17.428], [3.754, 9.782, 19.458], [5.434, 6.475, 17.642], [7.011, 8.449, 15.377], [8.265, 4.526, 19.098], [1.819, 5.979, 18.73], [7.809, 5.439, 13.626], [7.774, 1.257, 18.968], [2.906, 4.53, 21.172], [2.956, 6.282, 23.126], [2.953, 2.785, 23.134], [9.572, 6.276, 21.659], [2.56, 4.932, 14.642], [5.604, 9.724, 15.703], [6.672, 10.01, 19.153], [9.568, 9.779, 21.663], [6.904, 1.022, 22.762], [1.761, 3.099, 18.682], [5.762, 6.276, 23.182], [4.322, 6.279, 21.654], [9.406, 6.354, 19.569], [0.184, 4.527, 21.374], [1.029, 8.348, 18.278], [9.143, 7.892, 17.477], [1.66, 4.529, 22.76], [4.318, 9.779, 21.661], [5.757, 9.775, 23.189], [2.905, 1.036, 21.179], [1.597, 2.268, 13.044], [10.168, 1.218, 14.393], [1.665, 1.238, 11.545], [10.489, 6.987, 9.517], [1.766, 0.748, 14.772], [4.532, 4.545, 17.507], [4.056, 4.361, 10.276], [9.153, 4.814, 12.865], [4.039, 7.996, 17.519], [1.026, 9.849, 16.009], [10.511, 4.517, 14.07], [0.446, 9.534, 13.314], [6.953, 3.114, 18.836], [4.915, 5.824, 13.59], [5.095, 2.71, 16.506], [3.541, 4.654, 13.221], [9.718, 4.483, 17.642], [10.539, 2.772, 13.604], [6.4, 5.261, 14.515], [9.412, 10.152, 13.963], [8.141, 10.073, 12.854]]}, "run_times": ["melt and quench of 2 cells with the learned potential PET-MAD, 64 runs (165 atoms): 3,810 to 7,407 s each on 4 vCPUs (AMD EPYC).", "r²SCAN relaxation, 127 runs (165 atoms): 298 to 1,766 s each on 16 vCPUs (AMD EPYC, Intel Xeon).", "HSE06 single point, 4 runs (165 atoms): 636 to 881 s each on 16 vCPUs (AMD EPYC, Intel Xeon)."]}